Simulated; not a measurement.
{"formula": "La2RhIrGa", "space_group": "P4/nmm", "property": "plasma frequency and Fermi velocity", "method": {"name": "r²SCAN", "program": "The DFT code and BoltzTraP2 26.3.1", "known_error": "In our tests on 28 metals, its plasma frequencies missed the measured ones by 13% in the median and were mostly too high, most of all in the magnets Fe and FeSn, at 1.7 and 2.6 times the measured."}, "notes": ["BoltzTraP2 interpolated the bands from 216 irreducible k-points. The sums over the Fermi surface are at 300 K, without spin–orbit coupling. The plasma frequency is Drude's, unscreened. All electrons are taken to have one mean free path λ, which isn't calculated. Correlations that make electrons heavier are left out."], "values": {"plasma_frequency_eV": 2.68, "rms_fermi_velocity_1e5_m_per_s": 4.06, "resistivity_times_mean_free_path_1e-16_ohm_m2": 30.0, "lowest_plasma_frequency_eV": 1.77, "highest_plasma_frequency_eV": 3.04, "resistivity_times_mean_free_path_along_best_axis_1e-16_ohm_m2": 23.9, "resistivity_times_mean_free_path_along_worst_axis_1e-16_ohm_m2": 60.4}, "structure": {"origin_choice": 2, "cell": {"a": 4.278, "c": 13.254}, "sites": [["La", "2c", 0.25, 0.25, 0.179], ["La", "2c", 0.25, 0.25, 0.6035], ["Rh", "2a", 0.75, 0.25, 0], ["Ir", "2c", 0.25, 0.25, 0.3817], ["Ga", "2c", 0.25, 0.25, 0.9029]], "relaxed_in": "r²SCAN", "starting_structure": "a calculated one from the Alexandria database"}, "ground_state": {"method": "r²SCAN", "program": "dft", "energy_above_hull_meV_per_atom": 42, "magnetic_order": "none"}, "notes_on_the_results": {"notes": ["The plasma frequency is 3.04 eV in the ab plane and 1.77 along c, with a root mean square of 2.68. On their own k-mesh, these sums have 0.41 states per eV and atom at the Fermi level.", "The resistivity times λ is 23.9 × 10⁻¹⁶ Ω m² in the ab plane and 60.4 along c, with a harmonic mean of 30.0."]}, "run_times": {"this_property": ["r²SCAN single point with band energies (10 atoms, 243 k-points, bands at 45 k-points): 23 s on 4 vCPUs (AMD EPYC).", "r²SCAN single point with band energies, 4 runs (10 atoms, 243 k-points): from 13 s (bands at 98 k-points) to 24 s (bands at 320 k-points) on 16 vCPUs, summing to 72 s.", "BoltzTraP2, band interpolation and Boltzmann transport, 3 runs (10 atoms, 7 bands): from 3 s (45 irreducible k-points) to 5 s (98 irreducible k-points) on 4 vCPUs (AMD EPYC), summing to 12 s.", "Together these used 22 vCPU-minutes."]}}